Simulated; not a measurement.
{"formula": "HgCd3Te4", "space_group": "I-42m", "property": "point defect", "of": {"defect": "Hg on Cd's site", "site": ["Cd", "2b", 0, 0, 0.5]}, "method": {"name": "r²SCAN+rVV10 supercell at one k-point, searched from several starting structures in PBEsol, corrected for its size, and set against HSE06's band edges", "program": "VASP 6.6.1, with our DFT code for the band edges and the permittivity, and pydefect 0.10.1 for the correction", "known_error": "This sort of defect wasn't checked systematically, but donors' levels deeper than 0.1 eV were 0.4 eV from measured ones on average, and anion vacancies' 0.6 eV; formation energies were 0.5 eV off for Schottky and Frenkel pairs, nearly all in halides, and a like calculation of neutral oxygen vacancies was 0.8 eV off."}, "notes": ["The remaining notes are on the crystal's structure and ground state.", "Without spin–orbit coupling, a narrow gap in r²SCAN+rVV10 of a compound of Sb, Te, Hg or Tl can be too wide as well as too narrow.", "With spin–orbit coupling a gap in r²SCAN+rVV10 is usually too narrow, so it needn't be nearer the real one than the gap without."], "caution": "Some of these results are doubtful; see the notes after them.", "values": {"host_band_gap_eV": 1.15, "stable_charges": [0], "transition_levels": [], "formation_energy_with_fermi_level_at_valence_band_top_eV": {"+2": 0.64, "+1": 0.4, "0": 0.01}, "formation_energy_with_fermi_level_in_mid_gap_eV": 0.01, "growth_for_these_energies": {"favours_the_defect": "most", "chemical_potentials_from_elements_at_0_K_eV": {"Hg": 0.0, "Cd": -0.71}, "in_equilibrium_with": ["solid HgTe from the Materials Project"]}}, "structure": {"cell": {"a": 6.518, "c": 13.042}, "sites": [["Hg", "2a", 0, 0, 0], ["Cd", "2b", 0, 0, 0.5], ["Cd", "4d", 0, 0.5, 0.25], ["Te", "8i", 0.2494, 0.2494, 0.3747]], "relaxed_in": "r²SCAN+rVV10", "starting_structure": "a calculated one from the Alexandria database"}, "ground_state": {"method": "r²SCAN+rVV10", "program": "our DFT code", "energy_above_hull_meV_per_atom": 3, "magnetic_order": "none"}, "notes_on_the_results": {"notes": ["Charges from +2 to −2 were calculated, in a supercell of 48 atoms whose images lie 12.2 Å apart. There, at one mean-value k-point, away from Γ, VASP relaxed 15 defect structures with PBEsol, and then, with r²SCAN+rVV10, the best at each charge that the defect held. A relaxation stops, often at its first step in the second functional, once it is predicted to gain under 4 meV more in the first or 8 meV in the second, and that gain is counted. One that runs out of steps may have up to 50 meV left. The size correction (after Kumagai and Oba) uses a static permittivity of 12.9. Of two sites it is on the one that is lowest at a charge of 0, by 0.00 eV in PBEsol. Its other charges were started only there, and on another site its levels may differ.", "Aligned by the mean electrostatic potential, HSE06's valence-band top lies 0.21 eV below r²SCAN+rVV10's, and its conduction-band bottom 0.20 eV above r²SCAN+rVV10's, whose gap is 0.73 eV with the supercell's settings. These values leave out spin–orbit coupling, which narrows the ground state's gap by 0.25 eV. Unless it is said below, a deep level stays put while those edges move, so its depth changes by that edge's shift.", "The defect is neutral at every Fermi level, with no level in the gap. No positive state was found to be stable in the gap (though the crossing (+1/0) lies only 0.40 eV inside the valence band).", "At a charge of 0, it has 4 Te at 2.83 Å, where Cd had 4 Te at 2.82 Å.", "At a charge of +2 it or the atoms near it can rearrange, but the best such structure that was found misses being stable by 0.64 eV where it comes nearest: it has 4 Te at 2.68 to 3.19 Å, where Cd had 4 Te at 2.82 Å, and lies 1.1 Å off the site, and 2 Te atoms have moved 0.9 Å towards the defect's site.", "These energies put the crystal 3 meV per atom above its competing phases of other formulas, which is within the functional's error, so it is taken as level with them, which narrows the chemical potentials' range or fixes them.", "At a charge of +1, where it isn't stable, the last carriers may be the band's own, which only so small a cell holds near the defect. An electron that might trap itself beside it wasn't sought. Only the nearest neighbours are listed, so longer bonds may be left out.", "Another form of this crystal is 1 meV per atom lower, so this one may be unstable to a distortion that this supercell can't hold."]}, "run_times": {"this_property": ["Our DFT code, r²SCAN single point, 2 runs (8 atoms): 5 s (32 k-points) and 15 s (147 k-points) on 4 vCPUs (Intel Xeon 6975P-C).", "Our DFT code, r²SCAN single point with band energies, 3 runs (8 atoms, 75 k-points): from 7 s (bands at 4 k-points) to 22 s (bands at 61 k-points) on 4 vCPUs (AMD EPYC), summing to 49 s.", "Our DFT code, HSE06 single point (8 atoms, 75 k-points): 80 s on 16 vCPUs (Intel Xeon).", "Our DFT code, r²SCAN DFPT Γ-point phonons, permittivity and Born charges with their ground state (8 atoms, 147 k-points, further k-points of its own for the field's response): 69 s on 16 vCPUs (AMD EPYC).", "pydefect, finite-size charge corrections, 14 runs: 2 to 3 s each on 4 vCPUs, summing to 29 s.", "Its runs, timed or not, include those on the perfect crystal, and any on an element, but not those behind its hull of competing phases."]}}